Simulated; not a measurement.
{"formula": "Sb2F7", "space_group": "P2_1/m", "property": "point defect", "of": {"defect": "S on F's site", "site": ["F", "2e", 0.3424, 0.25, 0.624]}, "method": {"name": "r²SCAN+rVV10 supercell at one k-point, searched from several starting structures in PBEsol, relaxed in VASP, given its energies by single points in our DFT code, corrected for its size, and set against HSE06's band edges", "program": "VASP 6.6.1 for the supercells' structures, with our DFT code for their energies, our DFT code for the band edges and the permittivity, and pydefect 0.10.1 for the correction", "known_error": "Twenty-four acceptors' levels were 0.26 eV from measured ones on average, and mostly too deep; formation energies were 0.5 eV off for Schottky and Frenkel pairs, nearly all in halides, and a like calculation of neutral oxygen vacancies was 0.8 eV off. All those tests but the oxygen vacancies' had VASP's energies for the supercells, and not our DFT code's. The cells weren't relaxed again in our DFT code, which would usually change the energies only slightly. A capture's relaxation and emission peak are more sensitive to that."}, "notes": ["The remaining notes are on the crystal's structure and ground state.", "The gap of a halide in r²SCAN+rVV10 is typically 25 to 35% too narrow, by our tests."], "caution": "Some of these results are doubtful; see the notes after them.", "structure": {"cell": {"a": 4.664, "b": 10.726, "c": 10.687, "beta": 95.44}, "sites": [["Sb", "2e", 0.0788, 0.25, 0.4776], ["Sb", "2e", 0.6478, 0.25, 0.0795], ["Sb", "4f", 0.3055, 0.5608, 0.2274], ["F", "2e", 0.3424, 0.25, 0.624], ["F", "2e", 0.3667, 0.25, 0.935], ["F", "2e", 0.8087, 0.25, 0.3344], ["F", "2e", 0.8511, 0.25, 0.7868], ["F", "4f", 0.0905, 0.0091, 0.7829], ["F", "4f", 0.1367, 0.6246, 0.4476], ["F", "4f", 0.2434, 0.5803, 0.0414], ["F", "4f", 0.2955, 0.1241, 0.4062], ["F", "4f", 0.367, 0.129, 0.1512]], "relaxed_in": "r²SCAN+rVV10", "starting_structure": "a calculated one from the Materials Project"}, "values": {"host_band_gap_eV": 5.35, "stable_charges": [3, 1, 0, -1], "further_charges_may_be_stable": true, "transition_levels": [{"charges": "+3/+1", "above_valence_band_eV": 1.52, "below_conduction_band_eV": 3.83}, {"charges": "+1/0", "above_valence_band_eV": 1.97, "below_conduction_band_eV": 3.38}, {"charges": "0/-1", "above_valence_band_eV": 2.4, "below_conduction_band_eV": 2.95}], "formation_energy_with_fermi_level_at_valence_band_top_eV": {"+3": null, "+2": -0.84, "+1": 0.63, "0": 2.6, "-1": 5.0}, "formation_energy_with_fermi_level_in_mid_gap_eV": 2.33, "growth_for_these_energies": {"favours_the_defect": "most", "chemical_potentials_from_elements_at_0_K_eV": {"S": 0.0, "F": -2.61}, "in_equilibrium_with": ["elemental S", "solid SbF₃ from the Materials Project"]}, "unpaired_electrons": {"+3": 0, "+1": 0, "0": 1, "-1": 0}, "capture_of_a_carrier": {"charge_before": 0, "captures": "electron", "zero_phonon_line_eV": 2.95, "relaxation_energy_eV": 1.1, "mean_phonon_energy_meV": 56, "huang_rhys_factor": null, "classical_barrier_to_nonradiative_capture_eV": null, "emission_peak_if_radiative_eV": 1.85, "emission_width_at_300_K_eV": 0.66}}, "ground_state": {"method": "r²SCAN+rVV10", "program": "our DFT code", "energy_above_hull_meV_per_atom": 0, "magnetic_order": "none"}, "notes_on_the_results": {"notes": ["Charges from +3 to −1 were calculated, in a supercell of 108 atoms whose images lie 10.7 Å apart. There, at one mean-value k-point, away from Γ, VASP relaxed 18 defect structures with PBEsol, and then, with r²SCAN+rVV10, the best at each charge that the defect held. A relaxation stops, often at its first step in the second functional, once it is predicted to gain under 4 meV more in the first or 8 meV in the second, and that gain is counted. One that runs out of steps may have up to 50 meV left. The size correction (after Kumagai and Oba) uses a static permittivity of 5 to 45 by axis. Of three sites it is on the one that is lowest at a charge of −1, by 0.10 and 0.27 eV in PBEsol. Its other charges were started only there, and on another site its levels may differ. Of the nine sites that F has, only three were calculated.", "Aligned by the mean electrostatic potential, HSE06's valence-band top lies 0.54 eV below r²SCAN+rVV10's, and its conduction-band bottom 0.46 eV above r²SCAN+rVV10's, whose gap is 4.35 eV with the supercell's settings. These values leave out spin–orbit coupling, which hardly changes the ground state's gap. Unless it is said below, a deep level stays put while those edges move, so its depth changes by that edge's shift.", "The formation energies and levels are from single points in our DFT code with r²SCAN+rVV10, at the same k-point, on the structures that VASP relaxed: the perfect cell's and the defect's at charges of +3, +2, +1, 0 and −1. The elements' energies are our DFT code's too, as the chemical potentials are. The structures, the spins, the orbitals that decide which states count and the relaxation that follows a capture are VASP's. So are r²SCAN's own gap and band edges above, and the energy by which the perfect crystal traps a carrier, which therefore compares only roughly with the energies here.", "The level (+3/+1) takes more than one electron at once, but there the charge +2 lies 0.05 eV higher, so near that a negative U isn't shown.", "At a charge of −1, it has 1 Sb at 2.26 Å and 1 F at 2.75 Å, where F had 1 Sb at 1.90 Å and 1 F at 2.81 Å, and lies 0.3 Å off the site. At a charge of 0, with one unpaired electron and 62% of the atoms' spin on one S, it has 1 Sb at 2.34 Å and 1 F at 2.78 Å, where F had 1 Sb at 1.90 Å and 1 F at 2.81 Å, and lies 0.3 Å off the site. At a charge of +1, it has 1 F at 1.67 Å, where F had 1 Sb at 1.90 Å (of which 1 Sb is now 2.51 Å away), and lies 1.1 Å off the site. At a charge of +3, it has 2 F at 1.56 Å, where F had 1 Sb at 1.90 Å (of which 1 Sb is now 2.61 Å away), and lies 1.1 Å off the site, and 2 F atoms have moved 1.1 to 1.5 Å off their sites.", "At a charge of 0 the defect can capture an electron from the conduction-band bottom, which frees 2.95 eV. The atoms then move, by 2.9 amu^½ Å in mass-weighted distance, and give 1.10 eV to phonons, so the emission peaks at 1.85 eV. Of that relaxation, 0.55 eV is the correction for the cell's size, mostly for the ions' polarisation beyond it. The motion and its forces are only those within the cell. By the forces that set off that motion, the phonons' mean energy is 56 meV. That makes the band 0.58 eV wide at half its height in the cold, and 0.66 eV at 300 K. The classical barrier to capture and the Huang–Rhys factor are too sensitive to the small forces that were left on the initial structure to be given. Any error in HSE06's gap passes into these energies. Stiff modes rule the phonons' mean energy, so a Huang–Rhys factor made from it would be a lower bound. The electron is taken from its band's edge, though by this method it first traps itself in this crystal, by 1.79 eV, which would lower the zero-phonon line by as much. In our tests in GaN, this method's emission peaks were 0.15 to 0.9 eV too low.", "F₂ is taken as no richer than at 1000 K and 1 bar, and all else is at 0 K. With the Fermi level near enough to the valence-band top, or less than 0.35 eV below the conduction-band bottom, its energy may be below zero, and if so it would form until it had pushed the Fermi level back.", "Only the nearest neighbours are listed, so longer bonds may be left out. HSE06 often makes so wide a gap too narrow, by a few tenths of an eV or, in the widest, by over 2 eV, so levels may lie further from one edge or both than is given, and one just inside the true gap may be missed. The edges' error also passes into the formation energies of charged states, and of those with a shallow or localised carrier.", "At one or more charges, the potentials at the distant atoms, on which the correction for the supercell's size is aligned, disagree among themselves. So that correction is unusually uncertain there, and the values that it's likeliest to spoil aren't given."]}, "run_times": {"this_property": ["Our DFT code, r²SCAN single point, 2 runs (36 atoms): 13 s (20 k-points) and 61 s (72 k-points) on 4 vCPUs.", "Our DFT code, r²SCAN single point with band energies (36 atoms, 20 k-points, bands at 75 k-points): 3 s on one H100 GPU.", "Our DFT code, r²SCAN single point with band energies, 2 runs (36 atoms): 31 s (20 k-points, bands at 10 k-points) and 81 s (48 k-points, bands at 4 k-points) on 4 vCPUs.", "Our DFT code, HSE06 single point (36 atoms, 12 k-points): 99 s on 16 vCPUs (AMD EPYC).", "Our DFT code, r²SCAN DFPT Γ-point phonons, permittivity and Born charges with their ground state (36 atoms, 20 k-points, further k-points of its own for the field's response): 93 s on 16 vCPUs (AMD EPYC).", "pydefect, finite-size charge corrections, 21 runs: 2 to 5 s each on 4 vCPUs, summing to 72 s.", "Our DFT code, r²SCAN+rVV10 single point, 6 runs (108 atoms, 1 k-point): from 47 s (charged cell) to 3.9 min (spin-polarised, charged cell) on 4 vCPUs (Intel Xeon), summing to 10 min.", "Our DFT code, r²SCAN+rVV10 single point with band energies (36 atoms, 48 k-points, bands at 4 k-points): 57 s on 4 vCPUs (Intel Xeon).", "Its runs, timed or not, include those on the perfect crystal, and any on an element, but not those behind its hull of competing phases."]}}